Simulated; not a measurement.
{"formula": "Ba3Ga3Si2", "space_group": "Cmcm", "property": "relaxed structure and formation energy", "method": {"name": "r²SCAN", "program": "dft", "known_error": "On alloys and other crystals with few anions or none in our tests, it missed measured formation enthalpies by 0.05 eV per atom and volumes by 1.5% on average. Its competing phases and elements may have used any of our builds. Put on one zero, their energies agreed within 0.13 meV per atom in nine of ten, but about one magnetic run in fifty ended in another state."}, "notes": ["A learned potential took the relaxation's first steps, and DFT finished it. No distortion of lower symmetry was looked for, except any that an order of spins or orbitals brings, so the crystal may be unstable against one.", "The hull is built from a list of measured and predicted phases of these elements, in the same method. Most of those were relaxed by a learned potential and then loosely by DFT, which in a few left the potential's cell as it was.", "The states at the Fermi level are averaged over about 0.1 eV.", "A label such as Ba1 counts that element's sites, in the structure's order.", "The formation energy is relative to bcc Ba, α-Ga and diamond Si.", "Our list of phases has no other structure of this formula, so none was compared."], "structure": {"cell": {"a": 4.283, "b": 12.789, "c": 16.727}, "sites": [["Ba", "4c", 0, 0.0152, 0.25], ["Ba", "8f", 0, 0.332, 0.0946], ["Ga", "4c", 0, 0.7337, 0.25], ["Ga", "8f", 0, 0.0657, 0.0529], ["Si", "8f", 0, 0.377, 0.618]], "relaxed_in": "r²SCAN", "before_relaxation": {"source": "a calculated one from the Alexandria database", "space_group": "Cmcm", "cell": {"a": 4.315, "b": 12.843, "c": 16.834}, "sites": [["Ba", "4c", 0, 0.0186, 0.25], ["Ba", "8f", 0, 0.333, 0.0943], ["Ga", "4c", 0, 0.7378, 0.25], ["Ga", "8f", 0, 0.0676, 0.0527], ["Si", "8f", 0, 0.3745, 0.6182]]}}, "values": {"formation_energy_eV_per_atom": -0.52, "energy_above_hull_meV_per_atom": 51, "cohesive_energy_eV_per_atom": 3.52, "band_gap_eV": 0.0, "states_at_fermi_level_per_eV_per_atom": 0.29, "unenhanced_sommerfeld_coefficient_mJ_per_K2_per_mol_of_atoms": 0.69, "density_g_per_cm3": 4.91, "volume_Å3_per_atom": 28.63, "magnetic_order": "none", "dimensions_of_bonding": 3, "is_polar": false, "nearest_neighbours_Å": {"Ga–Ga": 2.44, "Ga–Si": 2.51, "Ba–Ga": 3.36, "Ba–Si": 3.37}, "neighbours": {"Ba1": "5 Ga (2 at 3.36, 2 at 3.52 and 1 at 3.60 Å), 4 Si at 3.37 Å and 6 Ba (4 at 4.10 and 2 at 4.28 Å)", "Ba2": "4 Si (2 at 3.45, 1 at 3.60 and 1 at 3.74 Å), 7 Ga at 3.48 to 3.74 Å and 6 Ba (2 at 4.10, 2 at 4.28 and 2 at 4.36 Å)", "Ga1": "2 Si at 2.62 Å (115° apart) and 7 Ba (2 at 3.52, 4 at 3.59 and 1 at 3.60 Å)", "Ga2": "1 Ga at 2.44 Å, 2 Si at 2.51 Å and 6 Ba at 3.36 to 3.74 Å", "Si": "3 Ga (2 at 2.51 and 1 at 2.62 Å) and 6 Ba at 3.37 to 3.74 Å"}, "lowest_mixture_of_other_formulas": [{"formula": "Ba2Ga3Si", "space_group": "Fmmm", "share_of_atoms": 0.75, "formation_energy_eV_per_atom": -0.585, "structure_is_from": "OQMD"}, {"formula": "BaSi", "space_group": "Cmcm", "share_of_atoms": 0.25, "formation_energy_eV_per_atom": -0.531, "structure_is_from": "the Materials Project"}], "energy_above_that_mixture_meV_per_atom": 51}, "notes_on_the_results": {"notes": ["No moments survive from a start with parallel spins.", "Its electrons could fill whole bands, but these overlap the next by at least 1.36 eV."]}, "run_times": {"relaxation_and_ground_state": ["The learned potential PET-MAD, first guess at the structure, which DFT may not use (16 atoms): 11 s on 4 vCPUs (AMD EPYC).", "r²SCAN single point, 2 runs (16 atoms): 17 s (96 k-points, light settings) and 26 s (24 k-points, spin-polarised) on 4 vCPUs (AMD EPYC).", "r²SCAN single point, 2 runs (16 atoms): 11 s (192 k-points) and 13 s (96 k-points, spin-polarised, light settings) on 16 vCPUs (AMD EPYC).", "r²SCAN relaxation (16 atoms, 96 k-points, 5 steps): 19 s on 16 vCPUs (AMD EPYC).", "r²SCAN single point with band energies (16 atoms, 108 k-points, bands at 112 k-points): 28 s on 16 vCPUs (AMD EPYC).", "Together these used 23 vCPU-minutes."]}}